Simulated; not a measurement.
{"title": "On HfF₄(-111), one Hf atom takes 2 C₂H₅ in exchange for the surface's halide", "sort": "ligand exchange", "process": "A model of a step in thermal atomic layer etching. Materials and reagents are varied systematically, so this pair needn't be a known or workable etch.", "surface": "HfF₄(-111). The reacting atom is one of the top Hf atoms, chosen for its low coordination. It starts with 6 F as neighbours, of which 2 F are terminal.", "notation": "Each energy is that of its equation's right side less the left, so it's negative where energy is released. What isn't in square brackets is a gas.", "series": [{"series": "On fluorides and fluorinated surfaces, a metal atom takes 2 C₂H₅ in exchange for the surface's halide", "what_changes": "the surface", "here": "HfF₄(-111)"}, {"series": "On surfaces of HfF₄, a metal atom takes 2 C₂H₅ in exchange for the surface's halide", "what_changes": "the face or the site", "here": "HfF₄(-111)"}, {"series": "On HfF₄(-111), one Hf atom takes 2 of an anionic ligand in exchange for the surface's halide", "what_changes": "the ligand", "here": "C₂H₅"}, {"series": "On HfF₄(-111), one Hf atom takes one C₂H₅ after another", "what_changes": "their number", "here": 2}], "method": {"slab": "The slab was cut from the crystal, at r²SCAN+rVV10's lattice, as a stoichiometric and nonpolar one whose ending the learned potential PET-MAD chose. Both its sides were relaxed in r²SCAN+rVV10 before its lowest atoms were held. For this record DFT relaxed all but the 69 held atoms of the slab's 195 (Hf₃₉F₁₅₆), in a periodic cell of 12.51 by 15.25 Å at 111° (1.78 nm²) that is 35 Å high.", "dft": "Plane-wave PAW DFT in our DFT code, with a cutoff of 570 eV (around which the plane waves fade out), the Γ point alone, Gaussian smearing of 0.02 eV and a dipole correction. Each gas is one molecule in a box, at the same cutoff. Structures were converged on r²SCAN+rVV10's own forces, to 0.03 eV/Å unless a doubt says otherwise, by our optimiser, in which a learned potential only chooses the next point. Each energy is then a single point with a search for lower electronic states, magnetic ones included. The values in HSE06-D3(BJ), rev-vdW-DF2, RPBE and ωB97M-V are such single points on r²SCAN+rVV10's structures, and not those methods' own minima or saddles. RPBE has no dispersion term, so can put a state that dispersion binds, as it does a large adsorbed molecule, far too high.", "search": "Each changed surface was searched with the potential PET-MAD-S 1.6, learned from r²SCAN without spin, with D3(BJ) added, in 144 to 480 relaxations from random starts, short hot dynamics, ligands placed anew and hops of anions. Only forms in which every ligand is whole and bonded to the reacting atom, and no other metal atom has moved by over 1.6 Å, were counted. Those counts include a deeper search, from new starts and with more moves of anions, for the surface with 2 C₂H₅ on its Hf atom and 2 F fewer and the surface without its Hf atom and 4 F. The vacancy was also searched without the limit on moves, which gained 0.1 eV at most. Molecules' shapes and spins were searched with the learned potential OrbMol-v2. DFT relaxed the lowest one or few of each, and its own lowest is given. A lower form may exist.", "crystal": "The bulk crystal is HfF₄ in the space group C2/c, relaxed in r²SCAN+rVV10, with a 3×3×4 mesh of k-points."}, "known_errors": ["This sort missed our check against the temperatures at which chlorosilanes and TiCl₄ begin to etch fluoride powders, which tests only an order. Over 17 cases, the energy of an atom's whole removal from one flat face in r²SCAN+rVV10 put 28 of 38 like pairs (74%) in the measured order, where the mark was 75% and chance gives 50%. Those cases rest on seven slabs, and no other ligand or sort of surface was tested.", "A search with twice the effort and another seed led DFT to a form of one of the changed surfaces over 0.1 eV lower in 11 of 46 repeated cases (by up to 1.33 eV). Those repeats were made without any deeper search. On halides, slabs with 1.5 to 2.1 times the atoms changed 12 cases' energies by 0.076 eV on average (2.1% of their mean size), and by at most 0.22. VASP, on the same structures and where it found the same total moments, changed 26 cases' energies by 0.035 eV on average (1.3% of their mean size), and by at most 0.18. A finer k-mesh changed 24 cases' energies by 0.007 eV on average (0.2% of their mean size), and by at most 0.08.", "With two or more ligands on the atom, one search alone can miss a far lower form. ", "Molecules and crystals passed our check of the changes between like cases, against measured or tabulated enthalpies, which include the vibrations that these energies lack. r²SCAN+rVV10's mean errors, with their shares of the enthalpies' mean size, were 0.17 eV (5%) for 19 sublimations of halides, 0.10 eV (9%) for 13 gaseous dimers and adducts, 0.31 eV (33%) for 9 gas reactions that each exchange two to four F for Cl (half of it from InF₃ alone) and 0.33 eV (35%) for 4 reactions that form gaseous acetylacetonates. In the first two groups its values mostly lie above the enthalpies. On r²SCAN+rVV10's structures the four shares were 4, 8, 50 and 52% in HSE06-D3(BJ); 11, 10, 39 and 46% in rev-vdW-DF2; 43, 42, 41 and 53% in RPBE; 4, 5, 35 and 24% in ωB97M-V.", "Energies are electronic ones, extrapolated to no smearing, with no zero-point, thermal or entropy terms and no spin–orbit coupling. They hold for this slab and coverage, and the slab's size wasn't varied for this case.", "These are differences between minima. No barrier was calculated, nor any decomposition of the ligands, and each gas is the one written molecule, though some would condense or form larger ones."], "values": [{"quantity": "energy to take up the last ligand from its acid", "definition": "[the surface with 1 C₂H₅ on its Hf atom and 1 F fewer] + C₂H₆ → [the surface with 2 C₂H₅ on its Hf atom and 2 F fewer] + HF", "eV": {"r²SCAN+rVV10": 2.45, "HSE06-D3(BJ)": 2.32, "rev-vdW-DF2": 2.4, "RPBE": 2.63, "ωB97M-V": 2.39}, "agreement": "The 4 methods with dispersion agree on the sign, and span 0.13 eV, or 5% of r²SCAN+rVV10's value. RPBE, without dispersion, has the same sign as r²SCAN+rVV10."}, {"quantity": "energy for the atom to leave with its ligands", "definition": "[the surface with 2 C₂H₅ on its Hf atom and 2 F fewer] → [the surface without its Hf atom and 4 F] + HfF₂(C₂H₅)₂", "eV": {"r²SCAN+rVV10": 3.0, "HSE06-D3(BJ)": 2.87, "rev-vdW-DF2": 2.32, "RPBE": 0.59, "ωB97M-V": 3.04}, "agreement": "The 4 methods with dispersion agree on the sign, and span 0.72 eV, or 24% of r²SCAN+rVV10's value. RPBE, without dispersion, has the same sign as r²SCAN+rVV10."}, {"quantity": "energy for the atom to leave as its plain halide", "definition": "[the starting surface] → [the surface without its Hf atom and 4 F] + HfF₄", "eV": {"r²SCAN+rVV10": 2.96, "HSE06-D3(BJ)": 2.79, "rev-vdW-DF2": 2.35, "RPBE": 1.16, "ωB97M-V": 2.95}, "agreement": "The 4 methods with dispersion agree on the sign, and span 0.61 eV, or 21% of r²SCAN+rVV10's value. RPBE, without dispersion, has the same sign as r²SCAN+rVV10."}, {"quantity": "energy of the whole removal from this site", "definition": "[the starting surface] + 2 C₂H₆ → [the surface without its Hf atom and 4 F] + HfF₂(C₂H₅)₂ + 2 HF", "eV": {"r²SCAN+rVV10": 7.81, "HSE06-D3(BJ)": 7.42, "rev-vdW-DF2": 7.06, "RPBE": 5.99, "ωB97M-V": 7.69}, "agreement": "The 4 methods with dispersion agree on the sign, and span 0.75 eV, or 10% of r²SCAN+rVV10's value. RPBE, without dispersion, has the same sign as r²SCAN+rVV10."}, {"quantity": "energy of the whole removal from the bulk crystal", "definition": "[one Hf atom's share of the bulk crystal] + 2 C₂H₆ → HfF₂(C₂H₅)₂ + 2 HF", "eV": {"r²SCAN+rVV10": 7.58, "HSE06-D3(BJ)": 7.0, "rev-vdW-DF2": 6.69, "RPBE": 5.31, "ωB97M-V": 7.52}, "agreement": "The 4 methods with dispersion agree on the sign, and span 0.89 eV, or 12% of r²SCAN+rVV10's value. RPBE, without dispersion, has the same sign as r²SCAN+rVV10."}, {"quantity": "energy to take up the last ligand from another reagent", "definition": "[the surface with 1 C₂H₅ on its Hf atom and 1 F fewer] + Zn(C₂H₅)₂ → [the surface with 2 C₂H₅ on its Hf atom and 2 F fewer] + ZnF(C₂H₅)", "eV": {"r²SCAN+rVV10": 1.14, "HSE06-D3(BJ)": 1.1, "rev-vdW-DF2": 1.13, "RPBE": 1.35, "ωB97M-V": 1.13}, "agreement": "The 4 methods with dispersion agree on the sign, and span 0.04 eV, or 4% of r²SCAN+rVV10's value. RPBE, without dispersion, has the same sign as r²SCAN+rVV10."}, {"quantity": "energy of the whole removal from this site by that reagent", "definition": "[the starting surface] + 2 Zn(C₂H₅)₂ → [the surface without its Hf atom and 4 F] + HfF₂(C₂H₅)₂ + 2 ZnF(C₂H₅)", "eV": {"r²SCAN+rVV10": 5.18, "HSE06-D3(BJ)": 4.98, "rev-vdW-DF2": 4.53, "RPBE": 3.42, "ωB97M-V": 5.17}, "agreement": "The 4 methods with dispersion agree on the sign, and span 0.65 eV, or 13% of r²SCAN+rVV10's value. RPBE, without dispersion, has the same sign as r²SCAN+rVV10."}], "notes": ["In the search for the surface with 1 C₂H₅ on its Hf atom and 1 F fewer, the learned potential met a form 1.03 eV below its own lowest, in which a ligand broke up or bonded to another atom than a metal's, and which DFT didn't calculate. That potential is unreliable where electrons pass to such a metal: it put a hydride on ZrF₄ 2.2 eV lower with its H moved to an F, which in r²SCAN+rVV10 is 2.7 eV higher.", "In the search for the surface with 2 C₂H₅ on its Hf atom and 2 F fewer, the learned potential met a form 2.61 eV below its own lowest, in which a ligand broke up or bonded to another atom than a metal's, and which DFT didn't calculate. That potential is unreliable where electrons pass to such a metal: it put a hydride on ZrF₄ 2.2 eV lower with its H moved to an F, which in r²SCAN+rVV10 is 2.7 eV higher.", "With 2 C₂H₅, a form with a ligand on a neighbouring atom may lie lower."], "states": {"about": "All of these are r²SCAN+rVV10's, unless a key names another method. An atom's number is its place in the cell, and a bonded neighbour is any atom within about 1.3 times the sum of the covalent radii. A slab's gap and edges are those of the whole thin slab at its k-points, surface states and underside included, so they aren't the material's own. Where a molecule has no bound empty level, its LUMO is a state of its box. The dipole is the whole cell's, and is positive where its positive end is on top. Numbers differ from state to state. Positions are those of the reacting atom, its ligands and their bonded neighbours, or of the atoms around a vacancy, with the vacuum along +z.", "each": [{"state": "the starting surface", "formula": "Hf₃₉F₁₅₆", "bonded_neighbours_Å": {"Hf13": "F174 1.88, F175 1.88, F153 2.07, F76 2.08, F77 2.09, F82 2.13"}, "bonds_that_tie_it_to_the_surface_Å": {"Hf13": [2.07, 2.08, 2.09, 2.13]}, "bader_charges_e": {"Hf13": 2.89}, "gap_eV": {"r²SCAN+rVV10": 6.02, "HSE06-D3(BJ)": 7.61}, "band_edges_from_the_vacuum_eV": {"r²SCAN+rVV10": {"highest_filled": -10.51, "lowest_empty": -4.49}, "HSE06-D3(BJ)": {"highest_filled": -11.7, "lowest_empty": -4.09}}, "dipole_e_Å": -0.11, "positions_Å": "Hf13 6.33 10.29 19.48; F76 5.63 12.05 18.63; F77 7.32 10.35 17.64; F82 4.81 9.64 18.13; F153 6.89 8.31 19.21; F174 7.81 11.00 20.38; F175 5.08 10.06 20.86"}, {"state": "the surface with 1 C₂H₅ on its Hf atom and 1 F fewer", "formula": "Hf₃₉C₂H₅F₁₅₅", "other_starts_relaxed_by_dft_lie_higher_by_eV": [0.02, 0.13, 0.7], "bonded_neighbours_Å": {"Hf13": "F174 1.88, F153 2.07, F76 2.08, F77 2.09, F82 2.21, C195 2.17"}, "bonds_that_tie_it_to_the_surface_Å": {"Hf13": [2.07, 2.08, 2.09, 2.21]}, "ligands'_bonds_to_metal_atoms_Å": ["C₂H₅: C195–Hf13 2.17"], "rise_from_its_starting_place_Å": 0.02, "bader_charges_e": {"Hf13": 2.75, "C195": -0.51, "sum over the ligands": -0.48}, "gap_eV": {"r²SCAN+rVV10": 2.73, "HSE06-D3(BJ)": 3.8}, "dipole_e_Å": 0.06}, {"state": "the surface with 2 C₂H₅ on its Hf atom and 2 F fewer", "formula": "Hf₃₉C₄H₁₀F₁₅₄", "other_starts_relaxed_by_dft_lie_higher_by_eV": [0.02, 0.67, 0.7], "bonded_neighbours_Å": {"Hf13": "F153 2.07, F76 2.09, F77 2.11, F82 2.23, C194 2.17, C201 2.18"}, "bonds_that_tie_it_to_the_surface_Å": {"Hf13": [2.07, 2.09, 2.11, 2.23]}, "ligands'_bonds_to_metal_atoms_Å": ["C₂H₅: C194–Hf13 2.17", "C₂H₅: C201–Hf13 2.18"], "rise_from_its_starting_place_Å": 0.02, "bader_charges_e": {"Hf13": 2.6, "C194": -0.49, "C201": -0.52, "sum over the ligands": -0.98}, "gap_eV": {"r²SCAN+rVV10": 2.59, "HSE06-D3(BJ)": 3.64}, "band_edges_from_the_vacuum_eV": {"r²SCAN+rVV10": {"highest_filled": -6.66, "lowest_empty": -4.08}, "HSE06-D3(BJ)": {"highest_filled": -7.3, "lowest_empty": -3.67}}, "dipole_e_Å": 0.3, "positions_Å": "Hf13 6.35 10.29 19.49; F76 5.66 12.07 18.66; F77 7.29 10.26 17.60; F82 4.80 9.82 17.95; F153 6.96 8.32 19.23; C194 4.78 9.66 20.85; C195 3.92 8.43 20.59; H196 4.15 10.53 21.07; H197 5.38 9.51 21.78; H198 3.26 8.59 19.73; H199 3.26 8.18 21.43; H200 4.52 7.54 20.38; C201 7.80 11.28 20.78; C202 8.82 12.16 20.04; H203 7.21 11.90 21.48; H204 8.32 10.55 21.42; H205 8.32 12.85 19.35; H206 9.52 11.54 19.46; H207 9.41 12.78 20.72"}, {"state": "C₂H₆", "formula": "C₂H₆", "bonded_neighbours_Å": {"H1": "C2 1.09"}, "bader_charges_e": {"H1": -0.02, "C2": 0.06}}, {"state": "HF", "formula": "HF", "bonded_neighbours_Å": {"H1": "F2 0.92"}, "bader_charges_e": {"H1": 0.72, "F2": -0.72}}, {"state": "the surface without its Hf atom and 4 F", "formula": "Hf₃₈F₁₅₂", "other_starts_relaxed_by_dft_lie_higher_by_eV": [0.0, 0.03, 0.03, 0.12], "bonded_neighbours_Å": {"F170": "Hf32 2.03, Hf9 2.42", "F75": "Hf35 2.17, Hf11 2.18", "Hf9": "8 F at 1.87 to 2.57", "Hf35": "F174 1.87, F149 2.04, F161 2.04, F155 2.13, F139 2.15, F75 2.17, F152 2.21", "Hf32": "F170 2.03, F152 2.04, F79 2.04, F80 2.07, F73 2.10, F154 2.11, F142 2.14", "F149": "Hf35 2.04, Hf20 2.21", "Hf20": "8 F at 1.90 to 2.27"}, "gap_eV": {"r²SCAN+rVV10": 6.05, "HSE06-D3(BJ)": 7.62}, "dipole_e_Å": 0.03, "positions_Å": "Hf9 4.80 12.93 17.19; Hf20 10.87 8.55 17.15; Hf32 4.08 8.89 16.50; Hf35 7.25 6.85 17.81; F75 7.18 8.93 17.17; F149 9.14 7.55 18.10; F170 4.79 10.53 17.47"}, {"state": "HfF₂(C₂H₅)₂", "formula": "HfC₄H₁₀F₂", "other_starts_relaxed_by_dft_lie_higher_by_eV": [0.01], "bonded_neighbours_Å": {"Hf1": "F2 1.90, F3 1.90, C11 2.19, C4 2.19"}, "bader_charges_e": {"Hf1": 2.46, "F2": -0.71, "F3": -0.71, "C4": -0.47, "C11": -0.47}, "homo_lumo_gap_eV": {"r²SCAN+rVV10": 4.87, "HSE06-D3(BJ)": 5.84}, "positions_Å": "Hf1 7.11 8.91 7.77; F2 6.39 7.69 6.51; F3 6.25 10.59 7.91; C4 7.11 7.90 9.71; C5 8.09 6.72 9.67; H6 6.10 7.55 9.96; H7 7.39 8.60 10.51; H8 7.83 6.00 8.88; H9 8.10 6.15 10.61; H10 9.12 7.04 9.48; C11 9.22 9.29 7.35; C12 9.84 10.02 8.55; H13 9.33 9.89 6.44; H14 9.75 8.35 7.15; H15 9.34 10.97 8.75; H16 10.90 10.26 8.39; H17 9.79 9.43 9.46"}, {"state": "HfF₄", "formula": "HfF₄", "bonded_neighbours_Å": {"Hf1": "F5 1.89, F2 1.89, F4 1.89, F3 1.89"}, "bader_charges_e": {"Hf1": 2.78, "F5": -0.69}}, {"state": "Zn(C₂H₅)₂", "formula": "ZnC₄H₁₀", "bonded_neighbours_Å": {"Zn1": "C2 1.93, C9 1.93"}, "bader_charges_e": {"Zn1": 0.78, "C9": -0.31}}, {"state": "ZnF(C₂H₅)", "formula": "ZnC₂H₅F", "bonded_neighbours_Å": {"Zn1": "F2 1.74, C3 1.90"}, "bader_charges_e": {"Zn1": 0.99, "F2": -0.72, "C3": -0.27}}]}, "run_times": ["r²SCAN+rVV10 relaxation in our DFT code, with the learned potential PET-MAD choosing the steps, 19 runs (190 to 207 atoms): 114 to 1,067 s each on 16 vCPUs (AMD EPYC, Intel Xeon).", "r²SCAN+rVV10 single point in our DFT code, with a search for lower electronic states, 19 runs (190 to 207 atoms): 252 to 1,225 s each on 16 vCPUs (AMD EPYC, Intel Xeon, Intel Xeon 6975P-C).", "search for low forms with the learned potential PET-MAD and D3(BJ), 8 runs (190 to 207 atoms): 3,720 to 8,924 s each on 16 vCPUs (AMD EPYC, Intel Xeon).", "rev-vdW-DF2 single point in our DFT code, with a search for lower electronic states, 5 runs (190 to 207 atoms): 109 to 279 s each on 16 vCPUs (AMD EPYC, Intel Xeon, Intel Xeon 6975P-C).", "RPBE single point in our DFT code, with a search for lower electronic states, 5 runs (190 to 207 atoms): 140 to 245 s each on 16 vCPUs (AMD EPYC 9755, Intel Xeon).", "HSE06-D3(BJ) single point in our DFT code, with a search for lower electronic states (195 atoms): 31 s on one H200.", "ωB97M-V single point in our DFT code, with a search for lower electronic states (195 atoms): 111 s on one H200.", "HSE06-D3(BJ) single point in our DFT code, with a search for lower electronic states, 4 runs (190 to 207 atoms): 33 to 47 s each on one H100.", "ωB97M-V single point in our DFT code, with a search for lower electronic states, 4 runs (190 to 207 atoms): 108 to 138 s each on one H100.", "search for a molecule's low forms with the learned potential OrbMol-v2, 6 runs (2 to 17 atoms): 11 to 43 s each on 8 vCPUs (AMD EPYC, Intel Xeon).", "r²SCAN+rVV10 relaxation of a molecule in our DFT code, with the learned potential OrbMol-v2 choosing the steps, 7 runs (2 to 17 atoms): 12 to 55 s each on 16 vCPUs (AMD EPYC).", "r²SCAN+rVV10 single point of a molecule in our DFT code, with a search for lower electronic states, 7 runs (2 to 17 atoms): 32 to 105 s each on 8 vCPUs (AMD EPYC).", "rev-vdW-DF2 single point of a molecule in our DFT code, with a search for lower electronic states, 6 runs (2 to 17 atoms): 18 to 64 s each on 8 vCPUs (AMD EPYC).", "RPBE single point of a molecule in our DFT code, with a search for lower electronic states, 6 runs (2 to 17 atoms): 9 to 37 s each on 8 vCPUs (AMD EPYC).", "HSE06-D3(BJ) single point of a molecule in our DFT code, with a search for lower electronic states, 2 runs (2 to 8 atoms): 19 to 24 s each on 8 vCPUs (AMD EPYC).", "ωB97M-V single point of a molecule in our DFT code, with a search for lower electronic states, 2 runs (2 to 8 atoms): 65 to 66 s each on 8 vCPUs (AMD EPYC).", "HSE06-D3(BJ) single point of a molecule in our DFT code, with a search for lower electronic states, 4 runs (5 to 17 atoms): 10 to 14 s each on one H200.", "ωB97M-V single point of a molecule in our DFT code, with a search for lower electronic states, 3 runs (9 to 17 atoms): 15 to 20 s each on one H200.", "ωB97M-V single point of a molecule in our DFT code, with a search for lower electronic states (5 atoms): 17 s on one H100.", "r²SCAN+rVV10 single point of the bulk crystal in our DFT code, with a search for lower electronic states (30 atoms): 32 s on 16 vCPUs (AMD EPYC).", "rev-vdW-DF2 single point of the bulk crystal in our DFT code, with a search for lower electronic states (30 atoms): 13 s on 16 vCPUs (AMD EPYC).", "RPBE single point of the bulk crystal in our DFT code, with a search for lower electronic states (30 atoms): 12 s on 16 vCPUs (AMD EPYC).", "HSE06-D3(BJ) single point of the bulk crystal in our DFT code, with a search for lower electronic states (30 atoms): 26 s on one H200.", "ωB97M-V single point of the bulk crystal in our DFT code, with a search for lower electronic states (30 atoms): 43 s on one H200."]}